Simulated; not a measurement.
{"formula": "Ir", "space_group": "R-3m", "property": "Mössbauer parameters", "of": {"nucleus": "193Ir"}, "method": {"name": "r²SCAN", "program": "dft", "known_error": "These runs use's own PAW data, which differ from the ground state's."}, "notes": ["Spin–orbit coupling is left out, which can move the gradients at and beside Ir. In our tests it moved some heavy elements' by next to nothing, and Bi's in Bi₂Se₃ by over half."], "caution": "The crystal's structure or ground state is in some doubt; see the notes after the results.", "values": {"sites": {"Ir": {"isomer_shift_mm_per_s": 0.51, "quadrupole_splitting_mm_per_s": -0.14, "Vzz_1e21_V_per_m2": -0.88, "asymmetry": 0, "Vzz_axis": "along c (towards a neighbouring Ir)"}}}, "structure": {"cell": {"a": 2.686, "c": 14.232}, "sites": [["Ir", "6c", 0, 0, 0.0886]], "relaxed_in": "r²SCAN", "starting_structure": "a calculated one from the Alexandria database"}, "ground_state": {"method": "r²SCAN", "program": "dft", "energy_above_hull_meV_per_atom": 181, "magnetic_order": "none"}, "notes_on_the_results": {"notes": ["The parameters are for atoms at rest. Velocities are for the γ ray of 73 keV. The splitting has the sign of eQVzz, for the ground level's tabulated quadrupole moment Q of +751 mb (Stone, IAEA, INDC(NDS)-0833, 2021).", "By Löwdin's projections in the DFT code, Ir's d orbitals hold 7.85 electrons, and dxy + dx²−y² − (dxz + dyz)/2 − dz² is −0.02, with z along the axis of Vzz. These counts move charge from anions to cations, so they compare only between sites with like neighbours, and to about 0.03 electron. A positive imbalance makes Vzz more positive, but uneven p orbitals, which aren't counted, often outweigh it.", "The isomer shift is against Ir metal, from the density at the nucleus by a straight line that is fitted to the measured shifts of 7 sites. So few sites make the known error itself unsure, and five of them are complex ions, which we calculated in salts of our own choice.", "The remaining notes are on the crystal's structure and ground state.", "Another structure of this formula, a measured one (COD 9008470) in space group Fm-3m, lies 181 meV per atom below the crystal."]}, "run_times": {"this_property": ["r²SCAN single point with electric field gradients (2 atoms, 37,044 k-points): 76 s on 4 vCPUs (Intel Xeon).", "r²SCAN single point with electric field gradients on a coarser k-mesh as a check (2 atoms, 13,500 k-points): 16 s on 4 vCPUs (Intel Xeon).", "r²SCAN single point (2 atoms, 8,000 k-points): 12 s on 4 vCPUs (Intel Xeon).", "Together these used 6.9 vCPU-minutes."]}}